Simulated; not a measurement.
{"formula": "Y2CuGa2", "space_group": "P4/mbm", "property": "orbital make-up of the electronic states", "method": {"name": "r²SCAN, with Löwdin's projections of the states", "program": "our DFT code", "known_error": "In our tests on 61 crystals, our DFT code and VASP agreed within 0.05 eV on a centre and 1 point on a share nine times in ten, but another choice of orbitals often changes a share by 10 to 60% of itself, and typically moves a centre by 0.1 eV, or by 0.3 for an early metal's d and 0.7 for a metal's p."}, "notes": ["Our DFT code projects the states on free atoms' orbitals, made orthogonal by Löwdin's method, and our own script averages over energy, so counts and shares are approximate.", "A shell's centre is the mean energy of the middle 80% of its filled states, over all its element's atoms, and its marks are the means around their 10% and 90% points. Its count includes its share of the bonds, so a formally empty shell has one too.", "Energies are from the Fermi level, and states are counted down to −12 eV, or −17 for Y 4d, Ga 4s and Ga 4p. A shell may have gaps between its marks, so its centre is a mean and needn't be a level. Weight in a distant band can pull a mark far out, and the centre too.", "Densities of states are of both spins, and are converged to about 5%, except beside narrow peaks and in dips. Those at the Fermi level are averaged over about 0.1 eV, so beside a steep edge they take in its tail.", "The rest of the states lies in shells that aren't named, such as most elements' outer s, or in no orbital, as between the atoms. Most metals' empty p shells aren't projected on, so their neighbours' counts and shares take in part of that weight.", "The d shell of Y is wide enough to take in part of the neighbours' states, so its weight in the filled states and at the Fermi level can be too high."], "caution": "The crystal's structure or ground state is in some doubt; see the notes after the results.", "values": {"filled_shells": {"Y 4d": {"electrons_per_atom": 2.1, "centre_eV": -1.7, "lower_mark_eV": -5.8, "upper_mark_eV": -0.2}, "Cu 3d": {"electrons_per_atom": 9.7, "centre_eV": -2.82, "lower_mark_eV": -3.3, "upper_mark_eV": -2.3}, "Ga 4s": {"electrons_per_atom": 1.2, "centre_eV": -6.25, "lower_mark_eV": -8.0, "upper_mark_eV": -2.7}, "Ga 4p": {"electrons_per_atom": 2.4, "centre_eV": -1.99, "lower_mark_eV": -5.3, "upper_mark_eV": -0.5}}, "states_at_the_fermi_level_per_eV_per_atom": 0.62, "mean_states_per_eV_per_atom_in_ranges_from_the_fermi_level": {"−1.5 to 0 eV": 0.75, "−0.3 to 0 eV": 0.65, "0 to 0.3 eV": 0.5, "0 to 1.5 eV": 0.44}, "shares_at_the_fermi_level_percent": {"Y 4d": 60, "Ga 4p": 24, "Cu 3d": 4, "Ga 4s": 2, "the rest": 11}, "states_at_the_fermi_level_per_eV_per_atom_of_its_element": {"Y 4d": 0.92, "Cu 3d": 0.12, "Ga 4s": 0.025, "Ga 4p": 0.37}}, "structure": {"cell": {"a": 6.824, "c": 4.485}, "sites": [["Y", "4g", 0.17, 0.67, 0], ["Cu", "2b", 0, 0, 0.5], ["Ga", "4h", 0.3637, 0.8637, 0.5]], "relaxed_in": "r²SCAN", "starting_structure": "a calculated one from the Alexandria database"}, "ground_state": {"method": "r²SCAN", "program": "our DFT code", "energy_above_hull_meV_per_atom": 126, "magnetic_order": "ferromagnetic", "kind_of_order_is_decided_in_this_method": false}, "notes_on_the_results": {"notes": ["Within 1.5 eV of the Fermi level the density of states, per eV and atom and averaged over about 0.1 eV, is highest (1.03) at −0.70 eV. It stays above half of that from −1.48 to +0.13 eV. Within 1.5 eV of the Fermi level it is lowest (0.30) at +1.15 eV.", "The remaining notes are on the crystal's structure and ground state.", "Another structure of this formula, one from Alexandria in space group C2/m, lies 110 meV per atom below the crystal.", "The magnetic order is undecided, since the lowest states are too close to rank with confidence. DFT often gives a metal weak moments that the real one lacks, so this one's may not be real."]}, "run_times": {"this_property": ["Our DFT code, r²SCAN single point with density of states (10 atoms, 200 k-points, 1,500-point k-mesh for the density of states, spin-polarised): 26 s on 16 vCPUs (AMD EPYC)."]}}